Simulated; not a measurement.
{"formula": "Sr3ScHf2O9", "space_group": "P-3m1", "property": "magnetic ordering temperature, exchange couplings and magnons", "method": {"name": "r²SCAN linear response, with a classical Monte Carlo", "program": "The DFT code and UppASD 6.0.2"}, "notes": ["These values belong to the calculated collinear order, which may well not be the real one, and another order would have others.", "The spins are turned slightly, with all the electrons free to relax, and the energy is mapped on E = −Σ J e·e over pairs of unit vectors, so a positive J favours parallel spins.", "The Curie–Weiss temperature is much rougher than an ordering temperature, and can have the wrong sign where couplings compete.", "A coupling's neighbours are the number of such pairs that an atom of its first site has, on average.", "An element's sites are numbered as they come in the structure.", "The values leave out spin–orbit coupling.", "The remaining notes are on the crystal's structure and ground state.", "r²SCAN can give a metal moments that are too large, or that the real one lacks, and can choose the wrong order."], "caution": "Some of these results are doubtful; see the notes after them.", "values": {"curie_temperature_K": 70, "mean_field_temperature_K": 105, "curie_weiss_temperature_K": 105, "model_keeps_the_order": true, "magnon_bandwidth_meV": 714, "spin_wave_stiffness_meV_Å2": 427, "exchange_stiffness_pJ_per_m": 0.79, "mean_spins_with_what_they_induce_μB": {"O1": 0.06, "O2": 0.13}, "chief_couplings": [{"pair": "O2–O2", "distance_Å": 2.9, "neighbours": 2, "J_meV": 3.9}, {"pair": "O2–O2", "distance_Å": 2.92, "neighbours": 4, "J_meV": 3.03}, {"pair": "O2–O2", "distance_Å": 4.11, "neighbours": 2, "J_meV": 2.0}, {"pair": "O2–O2", "distance_Å": 4.13, "neighbours": 1, "J_meV": 2.11}, {"pair": "O2–O2", "distance_Å": 5.04, "neighbours": 10, "J_meV": {"from": -1.07, "to": -0.77}}, {"pair": "O2–O2", "distance_Å": 5.82, "neighbours": 6, "J_meV": 1.56}, {"pair": "O2–O2", "distance_Å": 5.82, "neighbours": 3, "J_meV": 0.14}, {"pair": "O1–O2", "distance_Å": 2.91, "neighbours": 4, "J_meV": 1.76}, {"pair": "O1–O2", "distance_Å": 4.11, "neighbours": 6, "J_meV": 1.02}, {"pair": "O1–O1", "distance_Å": 2.91, "neighbours": 4, "J_meV": 0.73}]}, "structure": {"cell": {"a": 5.819, "c": 7.136}, "sites": [["Sr", "1a", 0, 0, 0], ["Sr", "2d", "1/3", "2/3", 0.3409], ["Sc", "1b", 0, 0, 0.5], ["Hf", "2d", "1/3", "2/3", 0.8317], ["O", "3e", 0.5, 0, 0], ["O", "6i", 0.1674, 0.8326, 0.6671]], "relaxed_in": "r²SCAN", "starting_structure": "a calculated one from the Alexandria database"}, "ground_state": {"method": "r²SCAN", "program": "dft", "energy_above_hull_meV_per_atom": 84, "magnetic_order": "ferromagnetic", "kind_of_order_is_decided_in_this_method": false}, "notes_on_the_results": {"notes": ["No d or f shell in it has a moment of over 0.25 μB, so the model takes the atoms with the largest moments for its spins. Such moments needn't act as rigid spins, so its temperatures may be far off.", "An oxide or a halide without a gap is often a false metal, whose couplings can be far from the real crystal's.", "In this calculation it is a metal.", "All of one atom's couplings add up to: O1 +14.8, O2 +30.0 meV. The model fades them out between 12 and 24 Å, and each sum is of the faded ones, though the chief couplings are given whole.", "In the model this order is stable against every small turn, so no spiral, canting or other order lies lower.", "Moments this small change their size as they turn, which the model leaves out, so the temperatures may be wrong by a factor of two or more. Couplings that oppose this order cancel 43% of those that favour it. The Monte Carlo's figure is sensitive to errors in that share.", "The magnons are from linear spin-wave theory without anisotropy. Their stiffness is the geometric mean of three principal values that run from 370 to 460 meV Å². The higher magnons would be broadened by the electrons' spin flips. The model holds these small moments at a fixed size, so its magnons may be far off.", "The response is on a k-mesh of 525 points, with a smearing of 0.1 eV.", "A metal's distant couplings converge slowly. In our test on 142 metals of up to 16 atoms, by the force theorem, a k-mesh 1.5 times as fine, with the couplings faded out by 36 Å, changed the mean-field temperature by a median 1%. It changed those stiffnesses and magnon speeds that we would give as values by a median 3%, and one in ten by over 14%, and it reversed the order's stability against small turns in 9 of the metals.", "The remaining notes are on the crystal's structure and ground state.", "The magnetic order is undecided, since the lowest states are too close to rank with confidence.", "The ground state's Fermi level lies about 0.3 eV below a gap of about 4.4 eV, with 1 hole between them for every 15 atoms. The crystal's carriers and moments are those of holes in its anions' p bands. A functional without exact exchange spreads such holes too far, and so can a hybrid on the same symmetric structure. A real crystal would probably trap them, on single anions or in bonds between two, and not be a magnetic metal."]}, "run_times": {"this_property": ["r²SCAN single point (15 atoms, 100 k-points, spin-polarised, light settings): 16 s on 4 vCPUs (Intel Xeon).", "r²SCAN single point with exchange couplings (15 atoms, 525 k-points, spin-polarised): 4.0 min on 16 vCPUs (Intel Xeon).", "UppASD, classical Heisenberg Monte Carlo temperature scan with the model's ground state and spin waves (9 spins and 11,241 couplings per cell, supercells of some thousands of spins): 5.7 min on 4 vCPUs (Intel Xeon).", "Together these used 88 vCPU-minutes."]}}